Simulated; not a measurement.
{"formula": "MgAl2Te4", "space_group": "I-42m", "property": "orbital make-up of the electronic states", "method": {"name": "r²SCAN+rVV10, with Löwdin's projections of the states", "program": "our DFT code", "known_error": "In our tests on 61 crystals, our DFT code and VASP agreed within 0.05 eV on a centre and 1 point on a share nine times in ten, but another choice of orbitals often changes a share by 10 to 60% of itself, and typically moves a centre by 0.1 eV, or by 0.3 for an early metal's d and 0.7 for a metal's p."}, "notes": ["Our DFT code projects the states on free atoms' orbitals, made orthogonal by Löwdin's method, and our own script averages over energy, so counts and shares are approximate.", "A shell's centre is the mean energy of the middle 80% of its filled states, over all its element's atoms, and its marks are the means around their 10% and 90% points. Its count includes its share of the bonds, so a formally empty shell has one too.", "Energies are from the valence-band top, and states are counted down to −17 eV. A shell may have gaps between its marks, so its centre is a mean and needn't be a level. Weight in a distant band can pull a mark far out, and the centre too.", "The shares of the highest filled and the lowest empty state are means over any states that are degenerate with them. Those within 0.3 eV can differ, since a flatter band nearby can outweigh that state.", "These states are calculated without spin–orbit coupling, which would split Te 5p.", "The remaining notes are on the crystal's structure and ground state.", "The gap in r²SCAN+rVV10 is typically 20 to 30% too narrow, by our tests.", "With spin–orbit coupling a gap in r²SCAN+rVV10 is usually too narrow, so it needn't be nearer the real one than the gap without."], "caution": "Some of these results are doubtful; see the notes after them.", "values": {"filled_shells": {"Al 3p": {"electrons_per_atom": 1.8, "centre_eV": null, "lower_mark_eV": null, "upper_mark_eV": -1.6}, "Te 5s": {"electrons_per_atom": 1.7, "centre_eV": -10.76, "lower_mark_eV": -11.4, "upper_mark_eV": -7.4}, "Te 5p": {"electrons_per_atom": 4.6, "centre_eV": -2.12, "lower_mark_eV": -4.5, "upper_mark_eV": -0.5}}, "shares_within_0.3_eV_of_the_valence_band_top_percent": {"Te 5p": 94, "Te 5s": 2, "Al 3p": 2, "the rest": 3}, "shares_within_0.3_eV_of_the_conduction_band_bottom_percent": {"Te 5p": 27, "Al 3p": 19, "Te 5s": 7, "the rest": 48}, "shares_of_the_highest_filled_state_percent": {"Te 5p": 95, "Te 5s": 1, "Al 3p": 1, "the rest": 2}, "shares_of_the_lowest_empty_state_percent": {"Te 5p": 25, "Te 5s": 14, "the rest": 61}}, "structure": {"cell": {"a": 5.959, "c": 12.593}, "sites": [["Mg", "2a", 0, 0, 0], ["Al", "4d", 0, 0.5, 0.25], ["Te", "8i", 0.2279, 0.2279, 0.3759]], "relaxed_in": "r²SCAN+rVV10", "starting_structure": "a calculated one from the Alexandria database"}, "ground_state": {"method": "r²SCAN+rVV10", "program": "our DFT code", "energy_above_hull_meV_per_atom": 17, "magnetic_order": "none"}, "notes_on_the_results": {"notes": ["Part of Al 3p lies far down, among the s bands, which pull its lower mark down to −10.8 eV, and can pull its centre too, which comes out at −4.65 eV, so neither is given as a value.", "The rest of the states lies in shells that aren't named, such as most elements' outer s, or in no orbital, as between the atoms. At the conduction-band bottom it is so large that the named shells are a poor description. Most metals' empty p shells aren't projected on, so their neighbours' counts and shares take in part of that weight.", "The remaining notes are on the crystal's structure and ground state.", "The crystal lies 17 meV per atom above another structure of this formula, one built by analogy with a form of ZnAl₂Te₄, in space group I-4."]}, "run_times": {"this_property": ["Our DFT code, r²SCAN+rVV10 single point with density of states (7 atoms, 5×5×5 k-mesh, 11×11×11 k-mesh for the density of states): 16 s on 16 vCPUs (AMD EPYC)."]}}